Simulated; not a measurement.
{"formula": "Ga2O3", "crystal": "α-Ga2O3", "space_group": "R-3c", "property": "how much a point defect lowers the lattice thermal conductivity", "of": {"defect": "Li between the atoms", "charge": 1, "unpaired_electrons": 0, "masses_amu": {"Li": 6.9}, "1e20_per_cm3_as_percent_of_the_atoms": 0.097}, "series": ["Defects between the atoms in α-Ga2O3, at a charge of +1, as scatterers of heat", "Li between the atoms in α-Ga2O3, at each charge, as a scatterer of heat", "Li between the atoms in different crystals, at a charge of +1, as a scatterer of heat"], "method": {"programs": "VASP 6.6.1 for the forces, phono3py 4.13 for three-phonon scattering and the Boltzmann equation, FourPhonon 1.3 for four-phonon scattering, and our own scripts for the sum over the three lowest branches, isotope scattering (by Tamura's formula), relaxations, force constants and T-matrix", "steps": ["The defect's spin and starting structure were taken from a separate search of ours in VASP, among several structures. By that search's energies in r²SCAN, set against HSE06's band edges, this is its stable charge for Fermi levels from 0 to 4.62 eV above the valence-band top, in a gap of 4.64 eV.", "It was relaxed in r²SCAN in supercells of 80 and 160 sites, and from r²SCAN's structure in HSE06 and in PBEsol in 80, each at that method's own lattice constants, in a uniform background charge. Its distances and stretching constants are given for the large supercell in r²SCAN, and for the small one in the other two.", "In each of those, force constants were calculated for the guest and its first neighbours, and for any far-moved or spin-bearing atoms and their neighbours, by moves of ±0.02 Å, with symmetry used for equivalent atoms. In r²SCAN's small supercell that was done for the nearest 15 atoms, out to about the second neighbours, and every method takes the outer ones' part from there. HSE06 and PBEsol take the change from the small supercell to the large one from r²SCAN. Further out, to about 8 Å, the change in the force constants comes from the defect's strain and the pure crystal's third-order constants.", "Each phonon's rate of scattering is the T-matrix's, which holds to all orders for one defect in an endless crystal (after Mingo and others, 2010). It's averaged over the defect's orientations, multiplied by the concentration, and added to the phonon's other rates. A rate that is given for a frequency is a weighted mean over the phonons within about 12% of it, each scaled to it as the fourth power (or within about 20% and as the square, for the pure crystal's). So near a sharp resonance it can be far from the rate at that very frequency. Mass and bonds interfere, so their separate parts don't add up to the whole. A resonance here is a frequency at which one scattering channel's phase shift rises through an odd multiple of π/2, where that channel scatters as strongly as it can. It may be sharp or very broad, and is counted only if the shift goes on by at least 0.1π before it falls back. The shifts are found with the crystal's spectrum smoothed over about 0.2% of its highest frequency, so a resonance that needs a sharper feature of that spectrum, such as a flat band's edge, isn't counted. In 200 tests on coarser grids of frequencies and wavevectors, 96% gave the same result within 3%. In the others the lowest resonance moved by up to 60%, or was found on only one grid.", "The pure crystal was relaxed in each method, at 0 K and with no thermal expansion. HSE06's was relaxed in r²SCAN with the hybrid's change in the forces and stress added, as found in a supercell of 80 atoms.", "Its harmonic force constants come from moving each atom by ±0.02 Å, in r²SCAN in a supercell of 160 atoms. HSE06's and PBEsol's are those, plus the method's own difference from r²SCAN in 80 atoms. Each supercell has one k-point, away from Γ, and a cutoff of 420 eV. The dipoles' long-range part has VASP's Born charges in PBEsol, and the electronic permittivity in r²SCAN from our DFT code. It's multiplied by 1.05 in HSE06 and 0.90 in PBEsol, as fitted to their distant force constants.", "Its third- and fourth-order constants were fitted to the forces in small, randomly shaken supercells, in r²SCAN and in PBEsol. HSE06 has no fit of its own. It takes r²SCAN's, with the third order multiplied by 0.96, the ratio of the two methods' cubic forces in one shaken supercell.", "The conductivity is the lattice's alone, with three-phonon, four-phonon and natural isotope scattering, and is a mean over directions unless one is named. Relaxation times were summed over a mesh of 2,535 wavevectors, except in the three lowest branches, which our own script summed over 6,000 distinct ones that crowd towards Γ. There the three- and four-phonon rates are interpolated, with the three-phonon ones near Γ calculated on meshes two and four times as fine. For longer waves than were calculated, both are taken to fall as the square of the frequency. What the full solution of the Boltzmann equation adds to the relaxation times' result was taken from a mesh of 441 wavevectors, and the tunnelling between branches was added."], "known_error": "This method missed our pass mark against measurements at 300 K. For 11 impurities that give few free carriers, r²SCAN's added thermal resistivity is typically off by a factor of 1.6, either way, where the mark was 1.5. The worst three are off by 2.5 to 3, and the conductivity itself typically by 22%. Of 21 pairs of their samples that differ clearly, 15 are in the right order. A twelfth impurity gave no result. No oxide or interstitial is in that check. It's much worse for dopants that give free carriers. For five in Si, 3C-SiC and GaN, the measured added resistivity is typically four times r²SCAN's, and can be far more, probably because the carriers' own scattering is left out. So these values aren't those of a crystal with that many free carriers. The change in the force constants is cut off beyond the nearest atoms, in every method alike. Against r²SCAN's own forces for a frozen sound wave, on ten dopants, that put the bonds' part of the scattering off by about 10% in the middle of the acoustic band, and by a typical factor of 1.5 (2.7 at worst) at the lowest frequencies tested, either way. Against published calculations of 12 defects, r²SCAN's added resistivity is within 40% for nine. For three shallow dopants it's about two to four times smaller than theirs, which we haven't explained."}, "results": {"r²SCAN": {"mean_conductivity_at_300_K_without_free_carriers_W_per_m_K": {"pure": 16.2, "1e17 per cm³": 16.2, "1e18 per cm³": 16.2, "1e19 per cm³": 16.1, "1e20 per cm³": 15.2, "1e21 per cm³": 11.3}, "defects_per_cm3_that_lower_it_by": {"a tenth": 1.8e+20, "half": "over 1e21"}, "with_1e20_defects_per_cm3": {"fall_at_300_K_percent": 6.0, "added_thermal_resistivity_at_300_K_m_K_per_kW": 4.0, "conductivity_at_300_K_with_part_of_the_scattering_W_per_m_K": {"the change of the bonds alone, as if the guest had no mass": 15.3}, "other_conductivities_W_per_m_K": {"across c, at 300 K": {"pure": 16.4, "with_defects": 15.5}, "along c, at 300 K": {"pure": 15.7, "with_defects": 14.6}, "at 200 K": {"pure": 28.0, "with_defects": 25.2}, "at 400 K": {"pure": 11.6, "with_defects": 11.1}, "at 600 K": {"pure": 7.45, "with_defects": 7.27}, "with boundaries that limit free paths to 20 nm, at 300 K": {"pure": 5.98, "with_defects": 5.61}, "with boundaries that limit free paths to 100 nm, at 300 K": {"pure": 9.24, "with_defects": 8.57}, "with boundaries that limit free paths to 1000 nm, at 300 K": {"pure": 13.1, "with_defects": 12.2}}, "below_which_half_of_the_heat_is_carried_by_relaxation_times_at_300_K": {"frequency_THz": {"pure": 2.6}, "free_path_nm": {"pure": 65}}, "mean_scattering_rates_of_phonons_at_300_K_per_ns": {"1.5 THz": {"by_the_defects": 0.5, "by_their_bonds_alone": 0.5, "in_the_pure_crystal": 40}, "2 THz": {"by_the_defects": 1.6, "by_their_bonds_alone": 1.6, "in_the_pure_crystal": 70}, "3 THz": {"by_the_defects": 13, "by_their_bonds_alone": 13, "in_the_pure_crystal": 180}, "4 THz": {"by_the_defects": 61, "by_their_bonds_alone": 59, "in_the_pure_crystal": 370}, "6 THz": {"by_the_defects": 53, "by_their_bonds_alone": 46, "in_the_pure_crystal": 420}, "8 THz": {"by_the_defects": 99, "by_their_bonds_alone": 81, "in_the_pure_crystal": 850}}}, "lowest_resonance": "none up to 8.6 THz, below which over 90% of the pure crystal's heat is carried", "the_guest's_neighbours": [{"to": "6 O", "distance_Å": 2.02, "stretching_constant_eV_per_Å2": 0.6}, {"to": "2 Ga", "distance_Å": 2.21, "stretching_constant_eV_per_Å2": 5.9}], "principal_stiffnesses_against_moving_that_atom_alone_eV_per_Å2": {"Li": [3.6, 3.6, 13.7]}}, "HSE06": {"mean_conductivity_at_300_K_without_free_carriers_W_per_m_K": {"pure": 14.6, "1e17 per cm³": 14.6, "1e18 per cm³": 14.6, "1e19 per cm³": 14.5, "1e20 per cm³": 13.7, "1e21 per cm³": 10.1}, "defects_per_cm3_that_lower_it_by": {"a tenth": 1.8e+20, "half": "over 1e21"}, "with_1e20_defects_per_cm3": {"fall_at_300_K_percent": 6.0, "added_thermal_resistivity_at_300_K_m_K_per_kW": 4.4, "conductivity_at_300_K_with_part_of_the_scattering_W_per_m_K": {"the change of the bonds alone, as if the guest had no mass": 13.7}, "other_conductivities_W_per_m_K": {"across c, at 300 K": {"pure": 14.7, "with_defects": 13.8}, "along c, at 300 K": {"pure": 14.4, "with_defects": 13.4}, "at 200 K": {"pure": 24.8, "with_defects": 22.3}, "at 400 K": {"pure": 10.4, "with_defects": 10.0}, "at 600 K": {"pure": 6.83, "with_defects": 6.66}, "with boundaries that limit free paths to 20 nm, at 300 K": {"pure": 5.68, "with_defects": 5.34}, "with boundaries that limit free paths to 100 nm, at 300 K": {"pure": 8.57, "with_defects": 7.96}, "with boundaries that limit free paths to 1000 nm, at 300 K": {"pure": 11.9, "with_defects": 11.1}}, "below_which_half_of_the_heat_is_carried_by_relaxation_times_at_300_K": {"frequency_THz": {"pure": 2.6}, "free_path_nm": {"pure": 58}}, "mean_scattering_rates_of_phonons_at_300_K_per_ns": {"1.5 THz": {"by_the_defects": 0.63, "by_their_bonds_alone": 0.63, "in_the_pure_crystal": 47}, "2 THz": {"by_the_defects": 2.0, "by_their_bonds_alone": 2.0, "in_the_pure_crystal": 82}, "3 THz": {"by_the_defects": 18, "by_their_bonds_alone": 17, "in_the_pure_crystal": 220}, "4 THz": {"by_the_defects": 63, "by_their_bonds_alone": 61, "in_the_pure_crystal": 420}, "6 THz": {"by_the_defects": 57, "by_their_bonds_alone": 49, "in_the_pure_crystal": 470}, "8 THz": {"by_the_defects": 100, "by_their_bonds_alone": 87, "in_the_pure_crystal": 980}}}, "lowest_resonance": {"frequency_THz": 8.3}, "the_guest's_neighbours": [{"to": "6 O", "distance_Å": 2.01, "stretching_constant_eV_per_Å2": 0.5}, {"to": "2 Ga", "distance_Å": 2.22, "stretching_constant_eV_per_Å2": 5.8}], "principal_stiffnesses_against_moving_that_atom_alone_eV_per_Å2": {"Li": [3.5, 3.5, 13.5]}}, "PBEsol": {"mean_conductivity_at_300_K_without_free_carriers_W_per_m_K": {"pure": 15.1, "1e17 per cm³": 15.1, "1e18 per cm³": 15.1, "1e19 per cm³": 15.0, "1e20 per cm³": 14.1, "1e21 per cm³": 10.3}, "defects_per_cm3_that_lower_it_by": {"a tenth": 1.7e+20, "half": "over 1e21"}, "with_1e20_defects_per_cm3": {"fall_at_300_K_percent": 6.4, "added_thermal_resistivity_at_300_K_m_K_per_kW": 4.6, "conductivity_at_300_K_with_part_of_the_scattering_W_per_m_K": {"the change of the bonds alone, as if the guest had no mass": 14.2}, "other_conductivities_W_per_m_K": {"across c, at 300 K": {"pure": 15.4, "with_defects": 14.5}, "along c, at 300 K": {"pure": 14.4, "with_defects": 13.3}, "at 200 K": {"pure": 26.0, "with_defects": 23.2}, "at 400 K": {"pure": 10.8, "with_defects": 10.3}, "at 600 K": {"pure": 6.99, "with_defects": 6.8}, "with boundaries that limit free paths to 20 nm, at 300 K": {"pure": 5.72, "with_defects": 5.35}, "with boundaries that limit free paths to 100 nm, at 300 K": {"pure": 8.75, "with_defects": 8.08}, "with boundaries that limit free paths to 1000 nm, at 300 K": {"pure": 12.3, "with_defects": 11.4}}, "below_which_half_of_the_heat_is_carried_by_relaxation_times_at_300_K": {"frequency_THz": {"pure": 2.5}, "free_path_nm": {"pure": 62}}, "mean_scattering_rates_of_phonons_at_300_K_per_ns": {"1.5 THz": {"by_the_defects": 0.68, "by_their_bonds_alone": 0.69, "in_the_pure_crystal": 43}, "2 THz": {"by_the_defects": 2.2, "by_their_bonds_alone": 2.2, "in_the_pure_crystal": 75}, "3 THz": {"by_the_defects": 19, "by_their_bonds_alone": 19, "in_the_pure_crystal": 200}, "4 THz": {"by_the_defects": 60, "by_their_bonds_alone": 59, "in_the_pure_crystal": 380}, "6 THz": {"by_the_defects": 60, "by_their_bonds_alone": 52, "in_the_pure_crystal": 420}, "8 THz": {"by_the_defects": 110, "by_their_bonds_alone": 95, "in_the_pure_crystal": 940}}}, "lowest_resonance": {"frequency_THz": 8.0}, "the_guest's_neighbours": [{"to": "6 O", "distance_Å": 2.02, "stretching_constant_eV_per_Å2": 0.6}, {"to": "2 Ga", "distance_Å": 2.23, "stretching_constant_eV_per_Å2": 5.6}], "principal_stiffnesses_against_moving_that_atom_alone_eV_per_Å2": {"Li": [3.3, 3.3, 13.1]}}}, "agreement": "At 300 K, 1e20 of these defects per cm³ lower the mean conductivity by 6% in r²SCAN, 6% in HSE06 and 6.4% in PBEsol. So the methods agree closely on the added resistivity, whose largest value is 1.15 times the smallest. The lowest resonance is at 8.3 THz in HSE06 and 8.0 THz in PBEsol, but r²SCAN has none in the range that was searched.", "structure": {"host": {"cell_in_Å": {"r²SCAN": {"a": 4.996, "c": 13.465}, "HSE06": {"a": 4.986, "c": 13.454}, "PBEsol": {"a": 5.004, "c": 13.452}}, "sites_in_r²SCAN": [["Ga", "12c", 0.0, 0.0, 0.1448], ["O", "18e", 0.3033, 0.0, 0.25]], "starting_structure": "a measured one from the Crystallography Open Database"}, "the_guest's_place_in_r²SCAN_as_fractions_of_the_cell": [0.0, 0.0, 0.0], "nearby_atoms_in_r²SCAN_in_Å_from_the_guest_with_x_along_a_and_y_in_the_plane_of_a_and_b": [["Li", 0.0, 0.0, 0.0], ["O", 0.93, 1.39, 1.13], ["O", 1.67, -0.11, -1.13], ["O", -1.67, 0.11, 1.13], ["O", 0.74, -1.5, 1.13], ["O", -0.93, -1.39, -1.13], ["O", -0.74, 1.5, -1.13], ["Ga", 0.0, 0.0, 2.21], ["Ga", 0.0, 0.0, -2.21], ["Ga", 2.51, 1.44, -0.31], ["Ga", 0.01, 2.89, 0.31], ["Ga", -2.5, 1.45, -0.31], ["Ga", 2.5, -1.45, 0.31], ["Ga", -0.01, -2.89, -0.31], ["Ga", -2.51, -1.44, 0.31]]}, "notes": {"on all the methods": ["These values are for this defect alone, spread at random, with no clusters or precipitates. The higher concentrations may be far more than the crystal can dissolve.", "A charged defect comes with free carriers or with other defects that balance its charge, and their own scattering is left out, as is any heat that carriers conduct. For a shallow dopant, the free carriers can scatter more than the dopant does.", "The charge's pull on the ions is included only within the supercell. In 16 tests in r²SCAN, carrying it on to 11 Å by Coulomb's law typically raised the added resistivity by about 10% (from −4 to +21%), so it's probably a little low here, unless other charges screen that pull. The rates at the lowest frequencies typically rose by half, and at most nearly threefold, while some others fell. In 56 more tests it moved the lowest resonance by over 10% in about a tenth, and at most by a factor of two.", "Spin–orbit coupling is left out.", "In r²SCAN, the added resistivity at 1e20 per cm³ changes by 1.1% without the finest mesh of wavevectors, by relaxation times, and by 0.83% if the second neighbours' own force constants come from the strain alone.", "One of the pure crystal's shear moduli can be found from its long waves in two ways, which elasticity requires to agree. As speeds of sound, they differ by 13% in r²SCAN, probably from errors in the supercell's most distant force constants. ", "The pure crystal's own force constants and scattering rates were calculated once beforehand, in 842 core-hours, which the runs below leave out.", "VASP prints its BRMIX warning once in a charged cell's first, rough run, since that starts from neutral atoms' density. That one is harmless."]}, "run_times": ["r²SCAN relaxation in VASP, 2 runs (81 atoms): 474 to 1,737 s each on 16 vCPUs (AMD EPYC).", "r²SCAN force constants in VASP (81 atoms): 3,227 s on 16 vCPUs (AMD EPYC).", "the change in the force constants, and the supercell's stability, 4 runs: 2 s each on 4 vCPUs (AMD EPYC).", "r²SCAN relaxation in VASP (161 atoms): 1,634 s on 32 vCPUs (AMD EPYC).", "r²SCAN force constants in VASP, 3 runs (161 atoms): 1,985 to 2,804 s each on 32 vCPUs (AMD EPYC, Intel Xeon).", "the T-matrix, and the Boltzmann equation in phono3py, 3 runs: 174 to 316 s each on 16 vCPUs (AMD EPYC, Intel Xeon).", "the scattering's phase shifts, for any resonances, 3 runs: 63 to 71 s each on 16 vCPUs (Intel Xeon).", "HSE06 relaxation in VASP (81 atoms): 697 s on 32 vCPUs (AMD EPYC).", "HSE06 force constants in VASP, 3 runs (81 atoms): 2,164 to 2,604 s each on 32 vCPUs (AMD EPYC, Intel Xeon).", "PBEsol relaxation in VASP (81 atoms): 239 s on 16 vCPUs (AMD EPYC).", "PBEsol force constants in VASP (81 atoms): 984 s on 16 vCPUs (AMD EPYC)."]}